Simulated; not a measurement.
{"formula": "TiSnO3", "space_group": "P2_1/m", "property": "effective masses", "method": {"name": "r²SCAN+rVV10 without spin–orbit coupling or phonons, as the bare bands' conductivity masses, averaged over each edge's carriers at 300 K", "program": "The DFT code and BoltzTraP2 26.3.1"}, "notes": ["The layers lie in the bc plane.", "By the lengths of its bonds it only just counts as layered, so the mass within its layers needn't be that of separate sheets.", "A carrier's mass is the harmonic mean over directions.", "The distance to the next band is the least at one k-point, among the states within 0.1 eV of the edge.", "Coordinates of k are in the reciprocal axes of the conventional cell.", "The remaining notes are on the crystal's structure and ground state.", "The gap in r²SCAN+rVV10 is typically 20 to 30% too narrow, by our tests."], "caution": "Some of these results are doubtful; see the notes after them.", "structure": {"cell": {"a": 6.151, "b": 3.658, "c": 6.702, "beta": 111.4}, "sites": [["Ti", "2e", 0.0178, 0.25, 0.1936], ["Sn", "2e", 0.4196, 0.25, 0.7225], ["O", "2e", 0.0532, 0.25, 0.902], ["O", "2e", 0.3091, 0.25, 0.3865], ["O", "2e", 0.8059, 0.25, 0.3269]], "relaxed_in": "r²SCAN+rVV10", "starting_structure": "a calculated one from the Alexandria database"}, "values": {"electron_mass_mₑ": 3.6, "electron_masses_by_direction_mₑ": {"along b": 1.9, "at 5° from c": 3.7, "at 5° from the normal to the bc plane": 22}, "electron_mass_within_layers_mₑ": 2.5, "electron_density_of_states_mass_mₑ": 4.9, "effective_density_of_conduction_states_at_300_K_per_cm3": 2.7e+20, "conduction_bottom_at": "zone-boundary point k = (0.5, 0, −0.5)", "distance_to_the_next_conduction_band_eV": 0.24, "hole_mass_mₑ": 1.2, "hole_masses_by_direction_mₑ": {"at 3° from c": 0.56, "at 3° from the normal to the bc plane": 1.9, "along b": 6.6}, "hole_mass_within_layers_mₑ": 1.0, "hole_density_of_states_mass_mₑ": 2.1, "effective_density_of_valence_states_at_300_K_per_cm3": 7.6e+19, "valence_top_at": "zone-boundary point k = (0.5, 0, 0)", "distance_to_the_next_valence_band_eV": 0.9}, "ground_state": {"method": "r²SCAN+rVV10", "program": "dft", "energy_above_hull_meV_per_atom": 68, "magnetic_order": "none"}, "notes_on_the_results": {"notes": ["The remaining notes are on the crystal's structure and ground state.", "Another structure of this formula, one from the Materials Project in space group R-3, lies 41 meV per atom below the crystal."], "on_the_method": {"known_error": "We have no test on bands as narrow as its electrons', whose masses depend strongly on the functional, and whose real carriers often hop as small polarons, while in our tests the holes' masses of nine semiconductors were 13% off HSE06's."}}, "run_times": {"this_property": ["r²SCAN+rVV10 single point with band energies, 5 runs (10 atoms, 80 k-points): from 5 s (bands at 256 k-points) to 7 s (bands at 320 k-points) on 16 vCPUs (AMD EPYC), summing to 31 s.", "BoltzTraP2, band interpolation and Boltzmann transport (10 atoms, 3 bands, 622 irreducible k-points): 9 s on 4 vCPUs (Intel Xeon).", "Together these used 8.9 vCPU-minutes."]}}